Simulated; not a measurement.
{"material": "amorphous SiO₂/largely crystalline HfO₂ with an oxide layer of 50% Pr and 50% Ti, at 3.6×10¹⁴ cations/cm²", "family": "thinner and thicker dipole layers between amorphous silica and largely crystalline hafnia", "design": {"dopant": "Pr", "codopant": "Ti", "share": 50, "cations": 4}, "added_cations_1e14_per_cm2": {"Pr": 1.81, "Ti": 1.81}, "method": "Learned potentials made this structure. NEP89 quenched the two films, and PET-MAD relaxed them, and then, with every mass set to 25 u, melted the middle of the stack at 5000 K, held it at 3200 K for 4.5 ps, cooled it to 1400 K in 9 ps and then to 100 K, and relaxed it. r²SCAN in our DFT code at 500 eV (PAW, Γ point, dipole correction) then relaxed it for up to 12 steps, towards 0.12 eV/Å. Atoms tagged 0 stayed where the potentials put them, and those tagged 2 moved as one body. The undoped stacks' and crystalline oxides' values were calculated beforehand in our DFT code, with the same PAW files. A threshold shift is the vacuum step of a blank, which is the same stack with a layer of HfO₂, less this stack's. The learned potential is poor for open 4f shells, so it melted La in place of Pr, and only the DFT relaxation tells the two apart. There Pr is trivalent, with its 4f electrons held in the core, so their levels are left out of the gap. The blank's layer has as many cations as this one. What HSE06 adds to the blank is taken from a blank with eight. No cell was tested for whether bonds still join the silica to the hafnia.", "check_against_measurements": "At this dose the method failed its check. With La, Al and Y, mean shifts from the blank were 0.165 V off, where predicting no shift gives 0.166, though the three came out in the measured order. From the stack with no layer, which wasn't the check's zero, they were 0.05 V off. The measured values were interpolated or scaled from other doses, and the other elements and quantities are unchecked at this one. No measured shift was compared for Pr. Measured with Ti alone, in other stacks: about +0.25 V for 1 nm of its oxide (Maeng et al., Applied Physics Letters 96, 082905, 2010).", "limits": "There is no silicon channel, gate metal or fixed charge, and the layer was put at the interface by hand. The potentials have no explicit long-range electrostatics. PET-MAD's energies favour large dipoles more than r²SCAN's do, so it probably exaggerates differences between layers. The slab's free faces can set its gap. The melt's height is fixed by an assumed volume for each oxide, which the added thickness mostly repeats.", "note": "This is one small glass. Its step scatters from glass to glass by 0.6 to 1.2 V, depending on the layer, so only the mean of many is a prediction. A state's shares are as our DFT code divides it among the atoms, and another division would give other shares.", "caution": "Some of these results are doubtful; see the notes after them.", "zero_of_the_shifts": "The blank only adds HfO₂ to HfO₂, which should shift nothing, yet its vacuum step lies 0.21 ± 0.05 V from that of the stack with no layer, for an unknown cause. So the zero of these shifts is unsure by about that much, and those from the blank were mostly more negative than the measured ones.", "threshold_shift_of_all_cells_V": {"mean": -0.266, "standard_error": 0.067, "cells": 128, "mean_from_the_stack_with_no_layer": -0.053}, "r2SCAN": {"vacuum_step_hafnia_less_silica_eV": -1.511, "slab_gap_eV": 3.362, "highest_filled_state_shares": {"Si": 0.01, "O": 0.95, "Hf": 0.03, "Ti": 0.01, "Pr": 0.01}, "lowest_empty_state_shares": {"Si": 0.0, "O": 0.25, "Hf": 0.09, "Ti": 0.66, "Pr": 0.0}, "threshold_shift_V": 0.359, "largest_force_left_eV_per_angstrom": 0.065, "dopants": {"Pr": {"effective_coordination_number": 5.4, "oxygen_bond_angstrom": 2.392, "share_of_its_oxygens_on_Si": 0.54, "share_of_its_oxygens_on_Hf": 0.69}, "Ti": {"effective_coordination_number": 4.89, "oxygen_bond_angstrom": 1.907, "share_of_its_oxygens_on_Si": 0.5, "share_of_its_oxygens_on_Hf": 0.6}}, "Si_O_Si_bridges": 41, "oxygens_on_one_Si": 14, "O_O_bonds": 0}, "structure_from_the_learned_potentials": {"cell_angstrom": [10.5, 10.5, 28.0], "elements": "Si O O O O Si O Si O O O O O O O O Si O O O O Si Si O Si Si Si Si O O O O O O O O O Si O O O Si Si O O O Si O Si Si Si Si O O Si O O O O O O O Si Si O O Si Si O Si O O Hf O O O Hf O O Hf O Hf Hf Hf O O O Hf Hf Hf O O O O O O O O O O O Hf O Hf Hf O O O Hf Hf O Hf O Hf O O O O O Hf Hf O O O O O Hf O O O O Hf Hf O Hf O O O O O O O Hf Hf Ti Pr Pr O O O O O Ti O O", "tags": "11111001100110100000000001110111011111111100100110011011011010110000000121211111112121121212121212212222112111111121222221222111221221112222122211111111111", "positions_angstrom": [[4.269, 0.049, 12.146], [8.222, 3.322, 14.37], [3.512, 7.056, 14.56], [3.831, 5.819, 11.144], [5.698, 8.532, 14.981], [8.188, 0.898, 6.865], [1.486, 5.811, 5.216], [4.115, 8.341, 15.255], [2.05, 7.887, 10.961], [5.612, 6.841, 7.213], [10.018, 4.666, 8.476], [8.165, 3.201, 10.267], [9.316, 5.587, 13.954], [2.063, 1.444, 7.836], [8.368, 9.308, 12.88], [3.98, 1.221, 5.888], [5.26, 0.381, 6.458], [0.76, 6.857, 7.532], [5.217, 0.581, 8.059], [10.128, 4.132, 5.969], [8.543, 2.496, 7.192], [6.962, 6.324, 8.011], [1.515, 7.2, 6.126], [6.756, 0.891, 6.053], [4.861, 9.972, 9.167], [2.291, 6.31, 11.049], [9.548, 2.349, 10.573], [7.382, 2.175, 15.286], [9.312, 0.175, 5.891], [2.798, 9.872, 12.39], [7.442, 4.865, 12.156], [1.404, 5.586, 12.208], [3.102, 7.544, 6.339], [0.24, 9.432, 12.125], [8.865, 9.182, 10.306], [6.794, 0.942, 14.332], [6.266, 9.366, 9.738], [1.345, 3.928, 12.174], [1.536, 10.364, 10.051], [10.301, 1.678, 9.276], [6.862, 5.499, 9.47], [7.869, 4.861, 13.729], [1.259, 4.335, 5.93], [4.125, 8.691, 8.474], [1.658, 5.68, 9.722], [7.865, 5.227, 7.146], [2.407, 1.551, 6.206], [6.933, 5.641, 14.844], [1.686, 9.404, 11.346], [0.943, 5.465, 8.353], [9.067, 4.085, 7.225], [7.739, 9.156, 9.147], [4.787, 4.31, 13.118], [0.387, 9.993, 7.755], [9.24, 9.941, 11.669], [8.34, 1.52, 16.465], [1.448, 0.438, 5.51], [9.16, 1.058, 11.527], [6.498, 7.843, 17.518], [7.754, 7.709, 8.444], [0.127, 3.324, 11.276], [8.077, 10.421, 8.21], [7.01, 4.337, 10.631], [4.238, 4.283, 11.634], [0.643, 8.482, 5.573], [5.111, 9.277, 6.134], [0.287, 9.986, 6.132], [4.492, 8.036, 7.017], [2.027, 2.975, 5.472], [0.948, 0.635, 8.757], [1.867, 4.512, 7.433], [4.251, 0.186, 10.492], [8.392, 9.712, 21.245], [4.293, 1.292, 13.17], [4.511, 9.706, 22.731], [6.013, 9.803, 19.042], [2.211, 2.682, 17.21], [3.155, 4.539, 17.35], [9.155, 7.409, 16.78], [2.115, 6.382, 17.562], [1.144, 5.657, 15.935], [4.803, 8.18, 18.716], [0.558, 0.951, 22.342], [4.51, 1.32, 15.168], [7.277, 0.964, 20.962], [5.854, 5.272, 17.458], [8.775, 2.691, 18.993], [5.809, 0.958, 22.356], [7.517, 6.128, 16.794], [3.149, 6.196, 21.251], [3.23, 2.818, 15.407], [1.702, 9.698, 22.77], [5.939, 2.842, 15.624], [4.512, 6.2, 22.733], [3.621, 6.358, 19.088], [1.704, 6.196, 22.77], [0.651, 3.241, 18.408], [6.957, 6.212, 22.784], [1.707, 2.697, 22.769], [8.948, 4.645, 16.796], [4.562, 4.456, 20.768], [0.56, 7.949, 22.347], [4.558, 0.954, 20.77], [0.559, 4.449, 22.345], [10.443, 4.309, 15.137], [5.559, 9.656, 12.582], [4.515, 2.708, 22.725], [8.47, 6.234, 19.055], [4.831, 0.949, 18.633], [9.854, 7.832, 18.609], [0.848, 9.469, 15.505], [2.08, 9.811, 16.954], [3.311, 2.642, 19.081], [9.665, 4.51, 18.719], [9.804, 0.963, 20.758], [0.78, 0.673, 17.794], [9.809, 7.957, 20.763], [4.562, 7.948, 20.773], [9.762, 9.712, 22.716], [5.808, 4.458, 22.358], [8.395, 6.212, 21.251], [3.35, 1.005, 17.108], [7.28, 7.96, 20.965], [6.958, 2.71, 22.778], [6.954, 9.71, 22.775], [0.34, 2.589, 16.135], [4.712, 4.242, 18.719], [1.212, 8.243, 17.926], [2.031, 0.949, 20.954], [9.763, 6.207, 22.724], [5.839, 2.653, 18.684], [8.393, 2.713, 21.247], [3.148, 9.7, 21.252], [0.611, 5.997, 18.769], [7.313, 9.696, 17.271], [3.423, 9.666, 19.019], [9.806, 4.46, 20.762], [2.035, 7.947, 20.961], [7.279, 4.465, 20.967], [2.031, 4.448, 20.956], [3.494, 9.856, 15.237], [9.765, 2.708, 22.718], [5.81, 7.956, 22.36], [3.147, 2.7, 21.247], [9.89, 1.834, 17.655], [4.451, 4.939, 15.123], [9.967, 8.154, 14.586], [3.657, 7.994, 16.915], [1.026, 3.546, 13.689], [8.753, 9.541, 18.737], [5.747, 0.395, 16.792], [2.798, 3.466, 11.557], [6.833, 9.635, 13.941], [5.49, 3.733, 10.718], [8.063, 9.336, 15.432]]}, "structure_after_r2SCAN": {"cell_angstrom": [10.5, 10.5, 28.0], "elements": "Si O O O O Si O Si O O O O O O O O Si O O O O Si Si O Si Si Si Si O O O O O O O O O Si O O O Si Si O O O Si O Si Si Si Si O O Si O O O O O O O Si Si O O Si Si O Si O O Hf O O O Hf O O Hf O Hf Hf Hf O O O Hf Hf Hf O O O O O O O O O O O Hf O Hf Hf O O O Hf Hf O Hf O Hf O O O O O Hf Hf O O O O O Hf O O O O Hf Hf O Hf O O O O O O O Hf Hf Ti Pr Pr O O O O O Ti O O", "tags": "11111001100110100000000001110111011111111100100110011011011010110000000121211111112121121212121212212222112111111121222221222111221221112222122211111111111", "positions_angstrom": [[4.202, 0.108, 12.104], [8.129, 3.49, 14.279], [3.516, 7.159, 14.475], [3.82, 5.843, 11.145], [5.668, 8.665, 14.994], [8.188, 0.898, 6.865], [1.486, 5.811, 5.216], [4.065, 8.473, 15.164], [2.054, 7.92, 10.932], [5.612, 6.841, 7.213], [10.018, 4.666, 8.476], [8.114, 3.194, 10.239], [9.163, 5.784, 13.843], [2.063, 1.444, 7.836], [8.31, 9.358, 12.83], [3.98, 1.221, 5.888], [5.26, 0.381, 6.458], [0.76, 6.857, 7.532], [5.217, 0.581, 8.059], [10.128, 4.132, 5.969], [8.543, 2.496, 7.192], [6.962, 6.324, 8.011], [1.515, 7.2, 6.126], [6.756, 0.891, 6.053], [4.861, 9.972, 9.167], [2.288, 6.343, 11.029], [9.519, 2.368, 10.529], [7.281, 2.325, 15.163], [9.312, 0.175, 5.891], [2.748, 9.918, 12.382], [7.356, 4.954, 12.065], [1.357, 5.643, 12.165], [3.102, 7.544, 6.339], [0.2, 9.412, 12.125], [8.875, 9.177, 10.281], [6.741, 1.091, 14.191], [6.266, 9.378, 9.749], [1.28, 3.987, 12.125], [1.502, 10.382, 10.064], [10.289, 1.687, 9.245], [6.82, 5.497, 9.438], [7.73, 5.013, 13.638], [1.259, 4.335, 5.93], [4.125, 8.691, 8.474], [1.682, 5.695, 9.701], [7.865, 5.227, 7.146], [2.407, 1.551, 6.206], [6.789, 5.778, 14.752], [1.651, 9.414, 11.348], [0.943, 5.465, 8.353], [9.067, 4.085, 7.225], [7.732, 9.157, 9.139], [4.784, 4.296, 13.075], [0.387, 9.993, 7.755], [9.225, 9.96, 11.633], [8.231, 1.695, 16.345], [1.448, 0.438, 5.51], [9.157, 1.073, 11.492], [6.346, 7.979, 17.48], [7.754, 7.709, 8.444], [0.078, 3.373, 11.214], [8.077, 10.421, 8.21], [6.947, 4.331, 10.582], [4.203, 4.29, 11.611], [0.643, 8.482, 5.573], [5.111, 9.277, 6.134], [0.287, 9.986, 6.132], [4.492, 8.036, 7.017], [2.027, 2.975, 5.472], [0.948, 0.635, 8.757], [1.867, 4.512, 7.433], [4.21, 0.201, 10.456], [8.21, 9.882, 21.114], [4.219, 1.396, 13.062], [4.329, 9.876, 22.601], [5.846, 9.976, 18.932], [2.049, 2.806, 17.062], [2.948, 4.719, 17.182], [8.965, 7.593, 16.679], [1.943, 6.565, 17.404], [0.919, 5.942, 15.768], [4.636, 8.349, 18.612], [0.375, 1.121, 22.212], [4.402, 1.472, 15.058], [7.095, 1.134, 20.831], [5.648, 5.424, 17.304], [8.62, 2.859, 18.86], [5.626, 1.128, 22.225], [7.348, 6.279, 16.726], [2.967, 6.367, 21.12], [3.117, 2.967, 15.294], [1.52, 9.869, 22.639], [5.839, 2.978, 15.507], [4.329, 6.37, 22.602], [3.44, 6.511, 18.963], [1.521, 6.366, 22.639], [0.495, 3.41, 18.275], [6.774, 6.382, 22.653], [1.524, 2.867, 22.638], [8.807, 4.836, 16.676], [4.379, 4.626, 20.637], [0.377, 8.119, 22.216], [4.375, 1.124, 20.64], [0.376, 4.619, 22.215], [10.289, 4.5, 15.018], [5.471, 9.71, 12.572], [4.332, 2.878, 22.594], [8.292, 6.387, 18.926], [4.683, 1.129, 18.51], [9.709, 7.999, 18.488], [0.814, 9.534, 15.377], [1.978, 9.952, 16.822], [3.12, 2.818, 18.939], [9.519, 4.678, 18.596], [9.622, 1.133, 20.628], [0.69, 0.869, 17.62], [9.626, 8.127, 20.632], [4.379, 8.118, 20.642], [9.579, 9.882, 22.586], [5.626, 4.629, 22.227], [8.212, 6.382, 21.12], [3.235, 1.16, 16.969], [7.097, 8.13, 20.835], [6.775, 2.88, 22.647], [6.772, 9.88, 22.644], [0.181, 2.792, 16.02], [4.485, 4.428, 18.588], [1.064, 8.426, 17.841], [1.848, 1.119, 20.824], [9.58, 6.377, 22.593], [5.641, 2.854, 18.574], [8.21, 2.883, 21.116], [2.965, 9.87, 21.122], [0.447, 6.17, 18.618], [7.156, 9.827, 17.176], [3.266, 9.842, 18.894], [9.624, 4.63, 20.631], [1.853, 8.117, 20.83], [7.097, 4.636, 20.836], [1.849, 4.618, 20.825], [3.461, 9.99, 15.126], [9.583, 2.878, 22.588], [5.628, 8.126, 22.229], [2.965, 2.87, 21.117], [9.751, 1.997, 17.54], [4.374, 5.048, 15.06], [9.813, 8.245, 14.507], [3.518, 8.153, 16.806], [0.89, 3.651, 13.635], [8.601, 9.71, 18.632], [5.644, 0.573, 16.688], [2.738, 3.509, 11.54], [6.776, 9.766, 13.883], [5.429, 3.727, 10.661], [7.998, 9.536, 15.356]]}, "notes_on_the_results": {"known_limit": "Where our DFT code holds a lanthanide's 4f shell in the core, it uses pslibrary's PAW files with an added f projector. That projector was set by agreement with VASP, so a repeat in VASP isn't wholly independent. "}, "run_times": ["melt and quench of 2 cells with the learned potential PET-MAD, 64 runs (155 atoms): 2,982 to 7,378 s each on 4 vCPUs (AMD EPYC, Intel Xeon).", "r²SCAN relaxation in our DFT code, 128 runs (155 atoms): 131 to 1,157 s each on 16 vCPUs (AMD EPYC, Intel Xeon).", "HSE06 single point in our DFT code, 4 runs (155 atoms): 582 to 663 s each on 16 vCPUs (AMD EPYC)."]}